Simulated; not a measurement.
{"formula": "Li3TaO4", "space_group": "Pmn2_1", "property": "Raman spectrum", "method": {"name": "harmonic modes at Γ, from force constants, Born charges and Raman tensors by perturbation theory in r²SCAN, with Placzek's formula for a powder's areas at 532 nm and 300 K, off resonance", "program": "The DFT code, with our own scripts for the modes, their symmetries and their areas", "known_error": "In our tests on 40 insulators, half of 110 measured Raman lines were met within 1.4%, and nine in ten within 7%; the line of largest area was the one that is measured strongest in 8 of 10 crystals (whose spectra we took from memory), and no efficiency was set against a measured one."}, "notes": ["Strongest means of largest area. Widths aren't calculated, and a narrow line may stand taller.", "Only a few kinds of bond are examined in naming a mode's motion, so it may also stretch others.", "Stability away from Γ wasn't calculated.", "The values leave out spin–orbit coupling.", "The remaining notes are on the crystal's structure and ground state.", "In a wide-gap oxide of Ti, V, Nb, Ta, Mo or W, the gap in r²SCAN is typically 0 to 15% below the measured edge of absorption, by our tests."], "caution": "The crystal's structure or ground state is in some doubt; see the notes after the results.", "structure": {"cell": {"a": 6.51, "b": 5.605, "c": 4.895}, "sites": [["Li", "2a", 0, 0.187, 0], ["Li", "4b", 0.2456, 0.3397, 0.4984], ["Ta", "2a", 0, 0.8366, 0.5053], ["O", "2a", 0, 0.1542, 0.3977], ["O", "2a", 0, 0.8344, 0.8848], ["O", "4b", 0.2355, 0.6758, 0.3968]], "relaxed_in": "r²SCAN", "starting_structure": "a calculated one from the Alexandria database"}, "values": {"lines_allowed_by_symmetry": 45, "strongest_line_cm-1": 840, "strongest_line_percent_of_area": 35, "strongest_line_efficiency_1e-9_per_cm_per_sr": 59, "total_efficiency_1e-9_per_cm_per_sr": 170, "lines": [{"frequency_cm-1": 92, "symmetry": "A2", "area_percent_of_strongest": "<1", "kinetic_energy_and_motion": "Ta 81%, O 17%; shifts TaO₄ groups"}, {"frequency_cm-1": 100, "symmetry": "A1", "area_percent_of_strongest": "<1", "kinetic_energy_and_motion": "Ta 84%; shifts TaO₄ groups"}, {"frequency_cm-1": 109, "symmetry": "B2", "area_percent_of_strongest": "<1", "kinetic_energy_and_motion": "Ta 86%; shifts TaO₄ groups"}, {"frequency_cm-1": 206, "symmetry": "A2", "area_percent_of_strongest": 3, "kinetic_energy_and_motion": "O 77%, Li 21%; turns TaO₄ groups"}, {"frequency_cm-1": 244, "symmetry": "A1", "area_percent_of_strongest": 4, "kinetic_energy_and_motion": "O 78%, Li 21%; turns TaO₄ groups"}, {"frequency_cm-1": 245, "symmetry": "B1", "area_percent_of_strongest": 3, "kinetic_energy_and_motion": "O 69%, Li 22%"}, {"frequency_cm-1": 247, "symmetry": "A2", "area_percent_of_strongest": "<1", "kinetic_energy_and_motion": "O 87%; turns TaO₄ groups"}, {"frequency_cm-1": 251, "symmetry": "B2", "area_percent_of_strongest": 3, "kinetic_energy_and_motion": "O 77%, Li 20%; turns TaO₄ groups"}, {"frequency_cm-1": 273, "symmetry": "B1", "area_percent_of_strongest": 1, "kinetic_energy_and_motion": "O 75%, Li 17%"}, {"frequency_cm-1": 292, "symmetry": "A1", "area_percent_of_strongest": 5, "kinetic_energy_and_motion": "O 54%, Ta 23%, Li 23%; bends TaO₄ groups"}, {"frequency_cm-1": 300, "symmetry": "B2", "area_percent_of_strongest": 3, "kinetic_energy_and_motion": "O 55%, Li 30%"}, {"frequency_cm-1": 301, "symmetry": "A2", "area_percent_of_strongest": 8, "kinetic_energy_and_motion": "O 65%, Li 35%"}, {"frequency_cm-1": 321, "symmetry": "B1", "area_percent_of_strongest": "<1", "kinetic_energy_and_motion": "O 97%; turns TaO₄ groups"}, {"frequency_cm-1": 323, "symmetry": "A1", "area_percent_of_strongest": 10, "kinetic_energy_and_motion": "Li 54%, O 46%"}, {"frequency_cm-1": 338, "symmetry": "B2", "area_percent_of_strongest": 20, "kinetic_energy_and_motion": "O 76%, Li 23%; bends TaO₄ groups"}, {"frequency_cm-1": 361, "symmetry": "B2", "area_percent_of_strongest": 2, "kinetic_energy_and_motion": "Li 74%, O 26%"}, {"frequency_cm-1": 363, "symmetry": "A1", "area_percent_of_strongest": 2, "kinetic_energy_and_motion": "O 88%; bends TaO₄ groups"}, {"frequency_cm-1": 371, "symmetry": "B1", "area_percent_of_strongest": 22, "kinetic_energy_and_motion": "O 83%, Li 15%; bends TaO₄ groups"}, {"frequency_cm-1": 374, "symmetry": "A2", "area_percent_of_strongest": 3, "kinetic_energy_and_motion": "O 63%, Li 35%"}, {"frequency_cm-1": 381, "symmetry": "B2", "area_percent_of_strongest": "<1", "kinetic_energy_and_motion": "O 82%, Li 15%; bends TaO₄ groups"}, {"frequency_cm-1": 397, "symmetry": "A1", "area_percent_of_strongest": 3, "kinetic_energy_and_motion": "Li 58%, O 41%"}, {"frequency_cm-1": 407, "symmetry": "A2", "area_percent_of_strongest": 1, "kinetic_energy_and_motion": "Li 63%, O 37%"}, {"frequency_cm-1": 408, "symmetry": "A1", "area_percent_of_strongest": 1, "kinetic_energy_and_motion": "Li 69%, O 31%"}, {"frequency_cm-1": 408, "symmetry": "B1", "area_percent_of_strongest": "<1", "kinetic_energy_and_motion": "Li 80%, O 20%"}, {"frequency_cm-1": 413, "symmetry": "A2", "area_percent_of_strongest": "<1", "kinetic_energy_and_motion": "Li 62%, O 38%"}, {"frequency_cm-1": 423, "symmetry": "A1", "area_percent_of_strongest": "<1", "kinetic_energy_and_motion": "Li 95%"}, {"frequency_cm-1": 427, "symmetry": "B1", "area_percent_of_strongest": 2, "kinetic_energy_and_motion": "Li 85%"}, {"frequency_cm-1": 427, "symmetry": "B2", "area_percent_of_strongest": 7, "kinetic_energy_and_motion": "Li 72%, O 28%"}, {"frequency_cm-1": 439, "symmetry": "A1", "area_percent_of_strongest": "<1", "kinetic_energy_and_motion": "Li 70%, O 30%"}, {"frequency_cm-1": 455, "symmetry": "B2", "area_percent_of_strongest": "<1", "kinetic_energy_and_motion": "Li 95%"}, {"frequency_cm-1": 458, "symmetry": "A2", "area_percent_of_strongest": 1, "kinetic_energy_and_motion": "Li 86%"}, {"frequency_cm-1": 462, "symmetry": "B1", "area_percent_of_strongest": 8, "kinetic_energy_and_motion": "Li 79%, O 21%"}, {"frequency_cm-1": 476, "symmetry": "B1", "area_percent_of_strongest": "<1", "kinetic_energy_and_motion": "Li 92%"}, {"frequency_cm-1": 477, "symmetry": "B2", "area_percent_of_strongest": "<1", "kinetic_energy_and_motion": "Li 71%, O 29%"}, {"frequency_cm-1": 481, "symmetry": "A1", "area_percent_of_strongest": 4, "kinetic_energy_and_motion": "Li 88%"}, {"frequency_cm-1": 491, "symmetry": "A2", "area_percent_of_strongest": 3, "kinetic_energy_and_motion": "Li 85%"}, {"frequency_cm-1": 491, "symmetry": "B2", "area_percent_of_strongest": "<1", "kinetic_energy_and_motion": "Li 84%"}, {"frequency_cm-1": 707, "symmetry": "A1", "area_percent_of_strongest": 29, "kinetic_energy_and_motion": "O 90%; stretches Ta–O antisymmetrically"}, {"frequency_cm-1": 712, "symmetry": "B1", "area_percent_of_strongest": 5, "kinetic_energy_and_motion": "O 88%; stretches Ta–O antisymmetrically"}, {"frequency_cm-1": 716, "symmetry": "A1", "area_percent_of_strongest": 1, "kinetic_energy_and_motion": "O 88%; stretches Ta–O antisymmetrically"}, {"frequency_cm-1": 717, "symmetry": "B2", "area_percent_of_strongest": "<1", "kinetic_energy_and_motion": "O 90%; stretches Ta–O antisymmetrically"}, {"frequency_cm-1": 753, "symmetry": "A2", "area_percent_of_strongest": 4, "kinetic_energy_and_motion": "O 87%; stretches Ta–O antisymmetrically"}, {"frequency_cm-1": 757, "symmetry": "B2", "area_percent_of_strongest": "<1", "kinetic_energy_and_motion": "O 88%; stretches Ta–O antisymmetrically"}, {"frequency_cm-1": 840, "symmetry": "A1", "area_percent_of_strongest": 100, "kinetic_energy_and_motion": "O 100%; stretches Ta–O symmetrically"}, {"frequency_cm-1": 848, "symmetry": "B2", "area_percent_of_strongest": 23, "kinetic_energy_and_motion": "O 98%; stretches Ta–O symmetrically"}], "optical_modes_by_where_symmetry_allows_them": {"Raman": "10A2", "Raman and infrared": "13A1 + 9B1 + 13B2"}, "mean_electronic_permittivity": 2.98}, "ground_state": {"method": "r²SCAN", "program": "dft", "energy_above_hull_meV_per_atom": 42, "magnetic_order": "none"}, "notes_on_the_results": {"notes": ["In the vibration at 840 cm⁻¹, with the largest move of an atom taken as 0.1 Å, the first-order changes of length include +0.06 to +0.10 Å for Ta–O (1.86 Å long) and −0.04 to −0.02 Å for Li–O (1.95 to 2.06 Å long, and changing most at 1.97).", "For the three strongest lines, the sites with at least 15% of the kinetic energy are: O3 (60%) and O1 (27%) in the A1 line at 840 cm⁻¹; O2 (79%) in the A1 line at 707 cm⁻¹; O3 (66%) and O1 (21%) in the B2 line at 848 cm⁻¹. An element's sites are numbered in the structure's order.", "Polar modes are given at their transverse frequencies, with only the Raman area that is scattered within about 15 cm⁻¹ of those. Their longitudinal and oblique waves scatter at other frequencies, up to 859 cm⁻¹, and are left out of the lines, the total and the shares.", "The remaining notes are on the crystal's structure and ground state.", "The crystal lies 42 meV per atom above another structure of this formula, a measured one (COD 2202041) in space group C2/c."]}, "run_times": {"this_property": ["r²SCAN DFPT Γ-point phonons, permittivity and Born charges with their ground state (16 atoms, 48 k-points, further k-points of its own for the field's response): 25 s on 16 vCPUs (Intel Xeon).", "r²SCAN DFPT Raman tensors and χ⁽²⁾ with their ground state (16 atoms, 36 k-points, 48-point k-mesh for the density and further k-points of its own for the field's response): 46 s on 16 vCPUs (AMD EPYC).", "Together these used 19 vCPU-minutes."]}}